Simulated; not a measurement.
{"material": "amorphous Hf₅₉La₂₄Al₁₇ oxide", "nominal_atomic_percent": {"Al": 6.08, "Hf": 21.11, "La": 8.59, "O": 64.22}, "how_its_cells_were_made": "The learned potential PET-MAD-S 1.6 cooled 6 melts of about 100 atoms (starting temperature 4200 to 4500 K) at 93 to 99 K/ps, with its pressure corrected to DFT's, to 45% of their starting temperature, and then to 300 K in a few ps. VASP, in r²SCAN+rVV10 without spin, then relaxed each glass's atoms and volume at 0 K. Springs kept the hot anions from pairing. So fast a quench leaves more disorder than a real glass has, and the composition may really crystallise or unmix.", "cell": "Number 6 of 6. One cell's values scatter about the glass's.", "atoms_in_the_cell": {"Al": 7, "Hf": 21, "La": 9, "O": 66}, "structure": {"method": "A learned potential's quench, last relaxed in r²SCAN+rVV10 by our DFT code.", "cubic_cell_side_angstrom": 11.121, "positions_angstrom": {"Al": [[3.39, 10.7, 10.77], [10.17, 6.35, 7.71], [9.53, 8.7, 9.46], [10.67, 3.3, 0.5], [8.57, 4.85, 4.88], [9.93, 2.14, 5.84], [8.38, 4.51, 2.36]], "Hf": [[1.14, 2.99, 3.42], [10.43, 2.94, 8.71], [2.96, 5.63, 2.43], [4.89, 5.04, 8.92], [3.02, 8.06, 4.63], [10.78, 0.09, 10.1], [1.12, 5.69, 10.08], [5.03, 1.65, 7.93], [3.6, 7.71, 11.04], [3.1, 0.11, 4.87], [7.74, 4.23, 7.67], [1.96, 4.13, 6.87], [1.21, 8.17, 8.04], [4.46, 2.09, 2.45], [8.93, 9.69, 1.66], [8.98, 1.58, 2.76], [7.92, 0.16, 7.76], [2.08, 0.55, 7.86], [6.5, 2.45, 4.96], [5.15, 5.36, 5.63], [7.49, 7.49, 6.55]], "La": [[6.33, 7.16, 2.88], [1.3, 10.8, 1.94], [6.52, 10.2, 4.75], [2.9, 2.63, 10.61], [8.37, 6.1, 10.5], [10.47, 9.61, 5.05], [10.96, 6.69, 2.18], [4.63, 8.93, 7.97], [7.25, 2.06, 10.78]], "O": [[5.91, 3.39, 6.85], [4.5, 9.39, 10.22], [2.63, 7.9, 6.51], [3.34, 3.67, 1.89], [2.7, 9.34, 0.77], [7.65, 0.98, 4.05], [6.97, 4.47, 9.56], [6.41, 0.72, 9.02], [0.24, 1.15, 8.43], [3.79, 0.82, 1.01], [11.1, 3.12, 6.79], [7.54, 5.76, 1.52], [3.99, 0.23, 6.72], [1.45, 0.42, 5.98], [10.77, 7.07, 9.4], [6.52, 0.99, 6.46], [4.29, 9.59, 4.33], [2.46, 1.4, 3.43], [2.08, 3.93, 4.97], [5.52, 7.66, 5.93], [1.97, 6.39, 0.71], [4.94, 3.03, 9.48], [7.03, 5.81, 4.85], [4.14, 6.32, 4.1], [1.78, 9.72, 4.17], [0.83, 5.54, 7.85], [8.5, 2.32, 8.32], [7.77, 3.51, 3.63], [2.41, 9.76, 8.23], [1.83, 7.11, 3.35], [1.08, 4.73, 2.59], [8.49, 3.29, 5.9], [2.8, 2.53, 7.74], [9.93, 1.99, 10.5], [9.5, 4.8, 8.66], [10.03, 8.57, 2.93], [10.5, 5.16, 0.3], [3.02, 4.84, 9.78], [3.74, 0.68, 9.3], [8.29, 8.56, 5.13], [8.88, 8.33, 0.03], [1.63, 0.34, 10.58], [9.4, 0.5, 6.31], [8.6, 7.55, 8.36], [10.08, 11.07, 3.08], [10.68, 10.14, 0.62], [7.16, 9.22, 2.56], [0.71, 3.6, 10.09], [4.44, 6.76, 1.51], [5.1, 3.77, 4.34], [3.76, 5.14, 7.12], [11.07, 9.51, 8.97], [10.83, 7.77, 6.72], [10.47, 2.4, 4.17], [5.03, 6.85, 9.72], [6.98, 9.52, 7.24], [6.37, 5.79, 7.44], [8.93, 5.76, 6.45], [0.51, 2.25, 1.57], [8.88, 10.47, 9.36], [2.32, 7.35, 9.47], [6.11, 2.48, 1.56], [9.48, 5.36, 3.48], [9.07, 3.24, 1.38], [8.28, 0.49, 1.21], [4.98, 1.12, 4.19]]}}, "density": {"method": "The volume that VASP's r²SCAN+rVV10 gave after the learned potential's quench.", "known_error": "It was 4% from the measured density (root mean square) in 45 oxide glasses and dense films.", "g_per_cm3": 7.54}, "thermal_conductivity": {"method": "Calculated by the harmonic theory of Allen and Feldman, in r²SCAN+rVV10 without spin, by our plane-wave PAW DFT code. That relaxed the cell's atoms again at its volume, to 0.003 eV/Å, and found its force constants by perturbation theory, at 500 eV and Γ. They were interpolated to 4×4×4 wavevectors, with the long-ranged forces of the Born charges. A mode's diffusivity sums its couplings to the others by the heat flux, and we gave that sum's delta function a Gaussian's standard deviation of 1.1 meV, which is four spacings of the lower half of the modes. The modes have Bose–Einstein statistics, and the structure is frozen at every temperature. Anharmonicity, the long free paths of sound waves, any electrons' heat and a film's interfaces are left out.", "known_error": "It usually reads low, and it failed its check on films. For about 55 bulk oxide glasses at room temperature, it gave a median 0.8 of the measured value, and 0.65 to 1.1 for eight in ten. About a quarter of those were measured as diffusivities, which we multiplied by our own heat capacities. For 19 oxide and nitride films the median was 0.8 too, but that range was 0.5 to 1.6, and it predicted the changes between one laboratory's films no better than assuming none. In–Zn and In–Ga–Zn oxides read 0.45 to 0.75, and no oxide of Hf or Zr could be checked. Other temperatures are nearly unchecked, and the cold values can be much lower still, as Si₃N₄'s was at 100 K.", "at_300_k_w_per_m_k": 0.788, "along_x_y_and_z_at_300_k_w_per_m_k": [0.757, 0.817, 0.789], "by_temperature_w_per_m_k": {"100 K": 0.399, "150 K": 0.543, "200 K": 0.652, "250 K": 0.731, "300 K": 0.788, "400 K": 0.858, "500 K": 0.897, "600 K": 0.92}}, "dielectric_response": {"method": "Perturbation theory in r²SCAN+rVV10 by our DFT code, on a shifted 2×2×2 mesh, with the ions' part from the harmonic modes at Γ. One soft mode can dominate that part in a cell.", "known_error": "These weren't themselves checked against measurements. In 356 oxide cells both constants were a median 2% above those of a method in VASP, whose static constant erred by about 25% against measured oxides. That one was 1.6 to 1.8 times too high for five of nine films with much La or Zr, and only 0.4 to 0.6 of the four highest measured constants, those of Nb₂O₅, SrTa₂O₆, LaLuO₃ and a bismuth borate.", "electronic_dielectric_constant": 4.0, "static_dielectric_constant": 20.1, "mean_born_charges_e": {"Al": 2.96, "Hf": 4.79, "La": 4.23, "O": -2.42}}, "run_times": ["r²SCAN+rVV10 relaxation, perturbation theory with a field and Allen–Feldman sums in our DFT code (103 atoms): 816 s on 16 vCPUs (AMD EPYC)."]}